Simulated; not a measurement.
{"formula": "Ba3Bi2Se6", "space_group": "C2/m", "property": "surface energy and band edges", "of": {"face": "(0 1 0)", "termination": "Ba3Bi2Se6, with Ba3Bi2Se6 at 2.19 Å beneath it as cut"}, "method": {"name": "r²SCAN+rVV10 on a slab", "program": "dft", "known_error": "In our r²SCAN tests on ten faces, ionisation energies were 0.8 eV too low on average and up to 1.7 (MgO and ZnO), and seven faces' affinities 0.4 eV off on average and up to 1.2; the surface energy is untested."}, "notes": ["The band edges are the crystal's own, and leave out the face's states in the gap.", "The cut breaks 8.5 Ba–Se (3.16 to 3.42 Å) and 4.9 Bi–Se (2.90 to 3.13 Å) bonds per nm², for the two new faces together.", "The slab is bare and stoichiometric. A learned potential (PET-OMat) chose its cut and starting positions, from which r²SCAN+rVV10 relaxed it, with its middle held. A reconstruction may have been missed.", "The remaining notes are on the crystal's structure and ground state.", "The ground state's band edges weren't searched for again with spin–orbit coupling, so its gap with that may be too wide. The ground state's two gaps alone don't show whether spin–orbit coupling has inverted the bands.", "Without spin–orbit coupling, the gap in r²SCAN+rVV10 of a compound of Pb, Bi or Po can be far wider than the real one, as it is in PbTe and Bi₂Te₃.", "With spin–orbit coupling a gap in r²SCAN+rVV10 is usually too narrow, unless the bands are inverted, so it needn't be nearer the real one than the gap without."], "caution": "Some of these results are doubtful; see the notes after them.", "structure": {"cell": {"a": 14.861, "b": 4.388, "c": 22.179, "beta": 92.66}, "sites": [["Ba", "4i", 0.0943, 0, 0.3674], ["Ba", "4i", 0.1573, 0, 0.7623], ["Ba", "4i", 0.3656, 0, 0.0455], ["Bi", "4i", 0.1001, 0, 0.1372], ["Bi", "4i", 0.3663, 0, 0.4498], ["Se", "2a", 0, 0, 0], ["Se", "2c", 0, 0, 0.5], ["Se", "4i", 0.1896, 0, 0.2462], ["Se", "4i", 0.256, 0, 0.5797], ["Se", "4i", 0.275, 0, 0.9042], ["Se", "4i", 0.4383, 0, 0.34], ["Se", "4i", 0.4789, 0, 0.1719]], "relaxed_in": "r²SCAN+rVV10", "starting_structure": "a calculated one from the Open Quantum Materials Database", "slab": {"atoms": 176, "thickness_A": 17.6, "surface_cell": {"a": 14.86, "b": 22.18, "gamma": 92.7}}}, "values": {"surface_energy_J_per_m2": 0.6, "ionisation_energy_eV": 4.73, "electron_affinity_eV": 3.8, "gap_at_face_eV": 0.63, "filled_surface_states_above_valence_top_eV": 0.31, "tensile_surface_stress_averaged_over_directions_N_per_m": 0.3, "outer_atoms_move_out_from_slab_middle_A": {"Ba": {"least": -0.14, "greatest": 0.17}, "Bi": -0.4, "Se": {"least": -0.17, "greatest": 0.38}}}, "ground_state": {"method": "r²SCAN+rVV10", "program": "dft", "energy_above_hull_meV_per_atom": 50, "magnetic_order": "none"}, "notes_on_the_results": {"notes": ["The surface energy isn't converged with thickness: a thinner slab gives 0.68 J/m².", "HSE06 wasn't run on this slab, and so gives no band edges, but it gives the crystal a gap of 1.24 eV.", "The values leave out spin–orbit coupling, which takes the crystal's gap from 0.93 to 0.62 eV, and can move both band edges. If it inverts the bands, the real face may have states that cross the gap."]}, "run_times": {"this_property": ["The learned potential PET-OMat, first guess at the structure, which DFT may not use (22 atoms): 10 s on 4 vCPUs (AMD EPYC).", "The learned potential PET-OMat, screening and relaxations of candidate slabs, 3 runs (at most 128 atoms): from 70 s (1 face) to 12 min (16 faces) on 16 vCPUs, summing to 16 min.", "r²SCAN+rVV10 single point, 14 runs: from 8 s (22 atoms, 16 k-points, cell with vacuum) to 6.3 min (176 atoms, 4 k-points, cell with vacuum) on 16 vCPUs, summing to 21 min.", "r²SCAN+rVV10 relaxation in a fixed cell, 7 runs (cell with vacuum): from 34 s (22 atoms, 18 k-points, 4 steps) to 4.8 min (176 atoms, 2 k-points, 10 steps) on 16 vCPUs, summing to 19 min.", "r²SCAN+rVV10 single point with band energies, 5 runs: from 9 s (22 atoms, 20 k-points, bands at 1 k-point) to 21 min (176 atoms, 4 k-points, bands at 10 k-points, cell with vacuum) on 16 vCPUs, summing to 34 min.", "HSE06 single point with band energies (22 atoms, 20 k-points, bands at 4 k-points): 2.2 min on 32 vCPUs (Intel Xeon).", "HSE06 single point, 2 runs (cell with vacuum): 2.9 min (44 atoms, 6 k-points) and 3.8 min (22 atoms, 16 k-points) on 16 vCPUs.", "Together these used 27 vCPU-hours.", "These runs were for 4 cuts of its faces together."]}}